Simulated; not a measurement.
{"formula": "Ba2Lu2O5", "space_group": "Ima2", "property": "surface energy and band edges", "of": {"face": "(0 1 1)", "terminations": ["Ba (out of Ba4O3), with 2 O at 1.70 Å beneath it as cut", "Ba3O3 (out of Ba4O3), with O at 1.19 Å beneath it as cut"]}, "method": {"name": "r²SCAN on a slab", "program": "dft"}, "notes": ["The cut shares one plane's atoms unevenly between the two sides, and a face that ends in a whole plane can have very different values.", "The cut breaks 16.5 Ba–O (2.66 to 3.29 Å) and 4.1 Lu–O (2.09 to 2.22 Å) bonds per nm², for the two new faces together.", "The slab's two sides differ, so its energy and stress are their means, and any pair of numbers is in the order of the terminations.", "The slab is bare and stoichiometric. A learned potential (PET-OMat) chose its cut.", "The remaining notes are on the crystal's structure and ground state.", "The gap in r²SCAN is typically 20 to 30% too narrow, by our tests."], "caution": "Some of these results are doubtful; see the notes after them.", "structure": {"cell": {"a": 16.55, "b": 6.312, "c": 6.132}, "sites": [["Ba", "8c", 0.1071, 0.0222, 0], ["Lu", "4a", 0, 0, 0.4933], ["Lu", "4b", 0.25, 0.5691, 0.0316], ["O", "4b", 0.25, 0.6412, 0.3651], ["O", "8c", 0.0113, 0.7456, 0.2461], ["O", "8c", 0.1373, 0.0642, 0.4721]], "relaxed_in": "r²SCAN", "starting_structure": "a calculated one from the Open Quantum Materials Database", "slab": {"atoms": 90, "thickness_A": 22.0, "surface_cell": {"a": 8.8, "b": 9.37, "gamma": 118.0}}}, "values": {"mean_surface_energy_J_per_m2": null, "ionisation_energy_eV": null, "electron_affinity_eV": null}, "ground_state": {"method": "r²SCAN", "program": "dft", "energy_above_hull_meV_per_atom": 36, "magnetic_order": "none"}, "notes_on_the_results": {"notes": ["As cut, the slab has an electric field inside, from a polar cut or from charge that passes between its sides, and it wasn't relaxed. Another termination of this face needn't have one. Such a field tilts a slab's levels, and makes its energy depend on its thickness. So its figures are unreliable, and none is given as a value.", "The remaining notes are on the crystal's structure and ground state.", "Another structure of this formula, one built by analogy in space group Pbam, lies 6 meV per atom below the crystal."], "on_the_method": {"known_error": "None applies, since it gives no value."}}, "run_times": {"this_property": ["The learned potential PET-OMat, first guess at the structure, which DFT may not use (18 atoms): 13 s on 4 vCPUs (AMD EPYC).", "The learned potential PET-OMat, screening and relaxations of candidate slabs, 5 runs (at most 128 atoms): from 1.7 min (1 face) to 4.7 min (12 faces) on 16 vCPUs, summing to 15 min.", "r²SCAN single point, 22 runs: from 21 s (36 atoms, 30 k-points) to 21 min (90 atoms, 42 k-points, cell with vacuum) on 16 vCPUs, summing to 81 min.", "r²SCAN single point, 3 runs (18 atoms): from 24 s (54 k-points) to 38 s (48 k-points) on 4 vCPUs (AMD EPYC), summing to 96 s.", "r²SCAN single point, 2 runs: 46 s (18 atoms, 63 k-points) and 67 s (36 atoms, 30 k-points) on 4 vCPUs (Intel Xeon 6975P-C).", "r²SCAN single point (18 atoms, 735 k-points): 5 s on one H100 GPU.", "r²SCAN relaxation in a fixed cell, 2 runs (4 k-points, cell with vacuum, 6 steps): 76 s (72 atoms) and 1.9 min (108 atoms) on 16 vCPUs (AMD EPYC).", "r²SCAN single point with band energies (108 atoms, 6 k-points, bands at 14 k-points, cell with vacuum): 3.7 min on 16 vCPUs (AMD EPYC).", "r²SCAN single point with band energies, 2 runs (18 atoms, 32 k-points, bands at 1 k-point): 14 to 19 s each on 4 vCPUs.", "HSE06 single point, 2 runs: 28 s (18 atoms, 32 k-points) and 2.1 min (72 atoms, 2 k-points, cell with vacuum) on 16 vCPUs (AMD EPYC).", "Together these used 28 vCPU-hours and 5 s of an H100.", "These runs were for 8 cuts of its faces together."]}}